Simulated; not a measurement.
{"formula": "MgCrSi4O10", "space_group": "P4/ncc", "property": "band gap", "method": {"name": "HSE06, without phonons or spin–orbit coupling", "program": "dft", "known_error": "In our tests on 44 magnetic insulators of 3d metals, HSE06 missed the measured gap, mostly an edge of absorption, by 0.7 eV on average, and was usually too wide."}, "notes": ["Excitations within a partly filled d shell can absorb light far below this gap.", "The remaining notes are on the crystal's structure and ground state.", "r²SCAN+U can choose the wrong magnetic order, or give one to a crystal that really has none."], "caution": "The crystal's structure or ground state is in some doubt; see the notes after the results.", "values": {"band_gap_eV": 4.63, "gap_type": "direct", "valence_top_at": "Γ", "conduction_bottom_at": "Γ", "least_direct_gap_eV": 4.63, "sizes_of_the_largest_moments_within_atomic_spheres_μB": {"Cr": 3.1}}, "structure": {"origin_choice": 2, "cell": {"a": 7.235, "c": 14.729}, "sites": [["Mg", "4b", 0.75, 0.25, 0], ["Cr", "4c", 0.25, 0.25, 0.0693], ["Si", "16g", 0.0103, 0.5888, 0.1443], ["O", "8f", 0.5579, 0.4421, 0.25], ["O", "16g", 0.0002, 0.1909, 0.8757], ["O", "16g", 0.0178, 0.6648, 0.4253]], "relaxed_in": "r²SCAN+U (U = 1 eV on Cr)", "starting_structure": "a calculated one from the Materials Project"}, "ground_state": {"method": "r²SCAN+U", "program": "dft", "energy_above_hull_meV_per_atom": 55, "band_gap_eV": 3.57, "magnetic_order": "antiferromagnetic", "kind_of_order_is_decided_in_this_method": false}, "notes_on_the_results": {"notes": ["The valence bands are as high at M, to within 0.01 eV.", "The remaining notes are on the crystal's structure and ground state.", "The lowest calculated mixture of competing phases rests on the fitted energy of Cr, with which that metal's compounds are usually off by 0.1 eV for each of its atoms, and seldom by over 0.3. Alloys and other metal-rich compounds of Cr are left out in r²SCAN+U, and one of them might lower the mixture.", "The magnetic order is undecided, since the lowest states are too close to rank with confidence.", "The gap depends on the order: in r²SCAN+U and on the same k-points, another state, with a net moment of 2.0 μB per formula unit, has a gap that is 0.12 eV narrower."]}, "run_times": {"this_property": ["HSE06 single point with band energies (64 atoms, 8 k-points, bands at 3 k-points, spin-polarised): 91 s on 32 vCPUs (AMD EPYC)."]}}